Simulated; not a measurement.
{"formula": "SrCaAgSn", "space_group": "F-43m", "property": "plasma frequency and Fermi velocity", "method": {"name": "r²SCAN", "program": "The DFT code and BoltzTraP2 26.3.1", "known_error": "In our tests on 28 metals, its plasma frequencies missed the measured ones by 13% in the median and were mostly too high, most of all in the magnets Fe and FeSn, at 1.7 and 2.6 times the measured."}, "notes": ["BoltzTraP2 interpolated the bands from 165 irreducible k-points. The sums over the Fermi surface are at 300 K, without spin–orbit coupling. The plasma frequency is Drude's, unscreened. All electrons are taken to have one mean free path λ, which isn't calculated. Correlations that make electrons heavier are left out."], "values": {"plasma_frequency_eV": 3.8, "rms_fermi_velocity_1e5_m_per_s": 5.02, "resistivity_times_mean_free_path_1e-16_ohm_m2": 20.4}, "structure": {"cell": {"a": 7.735}, "sites": [["Sr", "4a", 0, 0, 0], ["Ca", "4b", 0.5, 0.5, 0.5], ["Ag", "4c", 0.25, 0.25, 0.25], ["Sn", "4d", 0.75, 0.75, 0.75]], "relaxed_in": "r²SCAN", "starting_structure": "a calculated one from the Alexandria database"}, "ground_state": {"method": "r²SCAN", "program": "dft", "energy_above_hull_meV_per_atom": 87, "magnetic_order": "none"}, "notes_on_the_results": {"notes": ["On their own k-mesh, these sums have 0.64 states per eV and atom at the Fermi level."]}, "run_times": {"this_property": ["r²SCAN single point with band energies, 5 runs (4 atoms, 7×7×7 k-mesh): from 8 s (bands at 35 k-points) to 22 s (bands at 320 k-points) on 4 vCPUs (AMD EPYC), summing to 73 s.", "BoltzTraP2, band interpolation and Boltzmann transport, 3 runs (4 atoms, 3 bands): from 7 s (35 irreducible k-points) to 8 s (72 irreducible k-points) on 4 vCPUs (Intel Xeon), summing to 22 s.", "Together these used 6.3 vCPU-minutes."]}}